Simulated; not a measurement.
{"formula": "MnTa2O6", "space_group": "Pbcn", "property": "band gap and magnetic moments under pressure", "method": {"name": "r²SCAN+U (U = 1.7 eV on Mn), from cells of slightly less and more volume with the shape and atoms relaxed, at 0 K", "program": "dft", "known_error": "In our tests of r²SCAN on nine mostly stiff crystals without moments, the gap's dE/d ln V was on average 1.0 eV from the measured one and its dE/dP 7 meV per GPa, though a soft crystal's error per GPa can be many times that, and those tests say nothing of a magnet's slopes."}, "notes": ["The slopes leave out spin–orbit coupling, which can change them.", "The remaining notes are on the crystal's structure and ground state.", "In our tests on oxides of divalent Mn or Ni, the gap in r²SCAN with a U was mostly too narrow, by up to 1.8 eV.", "r²SCAN+U can choose the wrong magnetic order, or give one to a crystal that really has none."], "structure": {"cell": {"a": 14.458, "b": 5.787, "c": 5.091}, "sites": [["Mn", "4c", 0, 0.1732, 0.25], ["Ta", "8d", 0.1624, 0.3234, 0.7354], ["O", "8d", 0.0821, 0.1172, 0.5956], ["O", "8d", 0.0996, 0.4014, 0.0589], ["O", "8d", 0.2442, 0.3716, 0.4101]], "relaxed_in": "r²SCAN+U (U = 1.7 eV on Mn)", "starting_structure": "a measured one from the Crystallography Open Database"}, "values": {"gap_slope_with_pressure_meV_per_GPa": -42.9, "gap_slope_with_log_volume_eV": 6.52, "least_direct_gap_slope_with_log_volume_eV": 6.69, "log_moment_slope_with_log_volume": 0.12, "hydrostatic_bulk_modulus_GPa": 152}, "ground_state": {"method": "r²SCAN+U", "program": "dft", "energy_above_hull_meV_per_atom": 0, "band_gap_eV": 3.2, "band_gap_with_spin_orbit_eV": 3.18, "magnetic_order": "antiferromagnetic"}, "notes_on_the_results": {"notes": ["With 2% less and more volume (steps of 0.02 in ln V), and the shape and atoms relaxed, in the same magnetic order, the pressure changes by +3.20 and −2.89 GPa, which is a bulk modulus of 152 GPa. Each 1% of volume changes a by 0.31%, b by 0.44% and c by 0.25%.", "The r²SCAN+U gap changes by −128 meV when squeezed and by +133 meV when stretched, so dE/d ln V is 6.52 eV and dE/dP is −42.9 meV per GPa.", "The least direct gap changes by −132 meV when squeezed and by +136 meV when stretched, so its dE/d ln V is 6.69 eV and its dE/dP is −44.0 meV per GPa.", "The integral of the spin density's size, which is 0.54 μB per atom, changes by −0.24% when squeezed and by +0.22% when stretched, so d ln m/d ln V is 0.12."]}, "run_times": {"this_property": ["r²SCAN+U relaxation in a fixed cell, 6 runs (36 atoms, 100 k-points, spin-polarised): from 75 s (2 steps) to 3.6 min (6 steps) on 16 vCPUs (AMD EPYC), summing to 16 min.", "r²SCAN+U single point with band energies, 3 runs (36 atoms, 100 k-points, spin-polarised): from 86 s to 1.9 min (both of those: bands at 54 k-points) on 16 vCPUs (AMD EPYC), summing to 4.8 min.", "Together these used 5.5 vCPU-hours."]}}